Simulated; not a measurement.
{"formula": "CaZn2As2", "space_group": "P-3m1", "property": "point defect", "of": {"defect": "Li on Ca's site"}, "method": {"name": "DD-RSH-CAM supercell at one k-point, with the atoms held where r²SCAN left them after a search in PBEsol, and corrected for its size", "program": "VASP 6.6.1, with our DFT code for the band gap and the permittivities, and pydefect 0.10.1 for the correction", "known_error": "Four deep acceptors' levels were 0.4 to 1.2 eV deeper than measured."}, "notes": ["Charges from +1 to −1 were calculated, in a supercell of 50 atoms whose images lie 10.0 Å apart. There, at one mean-value k-point, away from Γ, VASP relaxed eight defect structures with PBEsol, and then, with r²SCAN, the best at each charge that the defect held. A relaxation stops, often at its first step in the second functional, once it is predicted to gain under 4 meV more in the first or 8 meV in the second, and that gain is counted. One that runs out of steps may have up to 50 meV left. The size correction (after Kumagai and Oba) uses a static permittivity of 18 to 21 by axis.", "Only the nearest neighbours are listed, so longer bonds may be left out.", "A shallow level's depth isn't the hybrid's own, since the model takes its mass and permittivity from the study in r²SCAN."], "caution": "Some of these results are doubtful; see the notes after them.", "values": {"host_band_gap_eV": 1.36, "stable_charges": [0, -1], "transition_levels": [{"charges": "0/-1", "above_valence_band_eV": 0.01, "below_conduction_band_eV": 1.34, "kind": "shallow acceptor"}]}, "structure": {"cell": {"a": 4.146, "c": 6.99}, "sites": [["Ca", "1a", 0, 0, 0], ["Zn", "2d", "1/3", "2/3", 0.3691], ["As", "2d", "1/3", "2/3", 0.7404]], "relaxed_in": "r²SCAN", "starting_structure": "a measured one from the Crystallography Open Database"}, "ground_state": {"method": "r²SCAN", "program": "our DFT code", "energy_above_hull_meV_per_atom": 0, "magnetic_order": "none"}, "notes_on_the_results": {"notes": ["VASP then ran DD-RSH-CAM on two of the defect's structures and on the perfect cell, with the atoms held. Those are the states that were stable in r²SCAN or might become so, and the hybrid hasn't tested any other charge. The valence-band top is the perfect cell's highest level, moved by r²SCAN's step from its k-point to the true top, and the gap of 1.4 eV is DD-RSH-CAM's by our DFT code. DD-RSH-CAM's share of exact exchange falls from 100% at short range to 9% at long range, which is the inverse of the crystal's electronic permittivity, and is half way between at 0.4 Å.", "As the Fermi level rises through the gap, the defect's charge goes from 0 to −1. (0/−1) is shallow: no deeper state of its hole was found, and a hydrogen-like model with a calculated band mass of 0.39 free-electron masses binds it by roughly 0.015 eV. No positive state was found to be stable in the gap.", "Counting from the valence-band top, the study from r²SCAN's energies, in HSE06's gap of 1.3 eV, has (0/−1) shallow, about 0.015 eV from the valence-band top by a hydrogen-like model.", "At a charge of −1, it has 6 As at 2.95 to 3.00 Å and 6 Zn at 3.48 to 3.53 Å, where Ca had 6 As at 3.00 Å and 6 Zn at 3.52 Å.", "In DD-RSH-CAM some of the charge is in a band at a charge of 0, so that state is left out.", "These further numbers aren't settled. A state at a charge of 0 isn't counted, since some of the charge is in a band. If it is counted, then by DD-RSH-CAM's own states, at 0 and −1, (0/−1) lies 0.03 eV inside the valence band. The energy of so spread a hole depends on the cell. At its one k-point, the perfect crystal's highest filled level lies 0.34 eV below the valence-band top, and the hole gains up to 0.17 eV by exchange with itself.", "The remaining notes are on the crystal's structure and ground state.", "At its size, the gap in r²SCAN is typically 20 to 40% too narrow, by our tests, and can be under half the real one."]}, "run_times": {"this_property": ["Our DFT code, r²SCAN DFPT permittivity and Born charges with their ground state (5 atoms, 243 k-points, 1,125-point k-mesh for the density and further k-points of its own for the field's response): 92 s on 4 vCPUs (AMD EPYC).", "Our DFT code, RPA@r²SCAN dielectric matrix at one q-point with its ground state (5 atoms, 9 k-points, 934 empty bands, 150 eV screening cutoff): 7 s on 16 vCPUs (AMD EPYC).", "Our DFT code, DD-RSH-CAM single point (5 atoms, 196 k-points): 24 s on 16 vCPUs (AMD EPYC).", "Our DFT code, DD-RSH-CAM's screened stand-in single point with band energies (5 atoms, 196 k-points, bands at 1 k-point): 35 s on 16 vCPUs (AMD EPYC).", "Our DFT code, r²SCAN single point (5 atoms, 144 k-points): 6 s on 4 vCPUs (AMD EPYC).", "Our DFT code, HSE06 single point with band energies (5 atoms, 196 k-points, bands at 1 k-point): 22 s on 16 vCPUs (AMD EPYC).", "Our DFT code, r²SCAN single point with band energies (5 atoms, 240 k-points, bands at 4 k-points): 5 s on 4 vCPUs (AMD EPYC).", "Our DFT code, r²SCAN DFPT Γ-point phonons, permittivity and Born charges with their ground state (5 atoms, 243 k-points, 1,125-point k-mesh for the density and further k-points of its own for the field's response): 39 s on 16 vCPUs (AMD EPYC).", "pydefect, finite-size charge corrections, 8 runs: 2 to 3 s each on 4 vCPUs (AMD EPYC), summing to 17 s.", "Its runs, timed or not, include those on the perfect crystal, and the semilocal search for the defect's structures."]}}